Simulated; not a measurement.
{"formula": "Mg2ZrO4", "space_group": "C2/m", "property": "quasiparticle band gap", "method": {"name": "G₀W₀ from r²SCAN, without phonons or spin–orbit coupling, but for the values that name the coupling", "program": "dft", "known_error": "In our tests on 47 oxides of early transition metals, G₀W₀ from r²SCAN was nearly always too wide: by 0.3 eV on average against ten band gaps, and by 1.2 against 37 edges of absorption. With Ti, V or Cr that is probably partly because our basis is incomplete."}, "notes": ["For the gap with spin–orbit coupling, each band edge is moved as the coupling moves it in r²SCAN.", "Excitons absorb light below this gap: by some tens of meV in a covalent semiconductor, by up to several tenths of an eV in an oxide, and by 1 to 4 eV where molecular ions or separate groups, such as NO₂⁻ or VO₄³⁻, hold them.", "The DFT code gives the quasiparticle levels, and our own scripts extrapolate them in plane waves and k-points and interpolate them onto a denser mesh of k-points."], "structure": {"cell": {"a": 10.951, "b": 3.334, "c": 5.15, "beta": 106.15}, "sites": [["Mg", "4i", 0.3546, 0, 0.4812], ["Zr", "2a", 0, 0, 0], ["O", "4i", 0.1634, 0, 0.3231], ["O", "4i", 0.4485, 0, 0.2081]], "relaxed_in": "r²SCAN", "starting_structure": "a calculated one from the Alexandria database"}, "values": {"band_gap_eV": 6.59, "gap_type": "direct", "valence_top_at": "Γ", "conduction_bottom_at": "Γ", "least_direct_gap_eV": 6.59, "numerical_error_eV": 0.07, "quasiparticle_weight_at_valence_top": 0.78, "quasiparticle_weight_at_conduction_bottom": 0.83, "gap_between_the_same_states_in_r²SCAN_eV": 4.48, "gap_between_the_same_states_with_bare_exchange_eV": 14.3, "band_gap_with_spin_orbit_eV": 6.59, "least_direct_gap_with_spin_orbit_eV": 6.59}, "ground_state": {"method": "r²SCAN", "program": "dft", "energy_above_hull_meV_per_atom": 97, "band_gap_eV": 4.48, "magnetic_order": "none"}, "notes_on_the_results": {"notes": ["On 72 k-points, with the screening and the empty bands cut off at 100 eV, G₀W₀'s gap is an unconverged 6.08 eV. Extrapolating the mesh, from 48 and 72 points, changes that by 0.00 eV. Extrapolating the basis, by runs with harder PAW files and cutoffs of up to 400 eV on a coarser mesh, and by a remainder that is fitted to higher cutoffs in small cells, changes it by +0.51 eV. The numerical error is about ±0.07 eV, mostly from the basis.", "Spin–orbit coupling changes r²SCAN's gap by under 0.02 eV."]}, "run_times": {"this_property": ["G₀W₀@r²SCAN quasiparticle energies with their ground state, 5 runs (7 atoms): from 6 s (6 k-points, 233 bands, 100 eV screening cutoff) to 23 s (72 k-points, 233 bands, 100 eV screening cutoff) on 4 vCPUs (AMD EPYC), summing to 74 s.", "G₀W₀@r²SCAN quasiparticle energies with their ground state (7 atoms, 6 k-points, 1,668 bands, 400 eV screening cutoff): 24 s on 16 vCPUs (AMD EPYC).", "r²SCAN single point with band energies (7 atoms, 120 k-points, bands at 27 k-points): 6 s on 4 vCPUs (AMD EPYC).", "r²SCAN+SOC single point with band energies (7 atoms, 120 k-points, with a search for the band edges over many further k-points): 7 s on 16 vCPUs (AMD EPYC).", "Together these used 14 vCPU-minutes."]}}